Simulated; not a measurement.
{"formula": "Tc3Se4I", "space_group": "P2_1/c", "property": "point defect", "of": {"defect": "Te on I's site"}, "method": {"name": "HSE06 supercell at one k-point, with the atoms held where r²SCAN+rVV10 left them after a search in PBEsol, and corrected for its size", "program": "VASP 6.6.1, with our DFT code for the band gap and the permittivities, and pydefect 0.10.1 for the correction"}, "notes": ["Charges from +1 to −1 were calculated, in a supercell of 64 atoms whose images lie 11.3 Å apart. There, at one mean-value k-point, away from Γ, VASP relaxed nine defect structures with PBEsol, and then, with r²SCAN+rVV10, the best at each charge that the defect held. A relaxation stops, often at its first step in the second functional, once it is predicted to gain under 4 meV more in the first or 8 meV in the second, and that gain is counted. One that runs out of steps may have up to 50 meV left. The size correction (after Kumagai and Oba) uses a static permittivity of 8.2 to 11.9 by axis.", "Only the nearest neighbours are listed, so longer bonds may be left out.", "The remaining notes are on the crystal's structure and ground state.", "With spin–orbit coupling a gap in r²SCAN+rVV10 is usually too narrow, so it needn't be nearer the real one than the gap without."], "caution": "The crystal's structure or ground state is in some doubt; see the notes after the results.", "values": {"host_band_gap_eV": 1.45, "stable_charges": [0, -1], "transition_levels": [{"charges": "0/-1", "above_valence_band_eV": 1.17, "below_conduction_band_eV": 0.28}]}, "structure": {"cell": {"a": 6.585, "b": 12.039, "c": 11.313, "beta": 115.6}, "sites": [["Tc", "4e", 0.0355, 0.1422, 0.4492], ["Tc", "4e", 0.0412, 0.0564, 0.6606], ["Tc", "4e", 0.3027, 0.5227, 0.0614], ["Se", "4e", 0.2215, 0.7102, 0.9584], ["Se", "4e", 0.2679, 0.0662, 0.3412], ["Se", "4e", 0.2996, 0.6029, 0.2634], ["Se", "4e", 0.3679, 0.1637, 0.6675], ["I", "4e", 0.112, 0.1335, 0.9084]], "relaxed_in": "r²SCAN+rVV10", "starting_structure": "a calculated one from the Materials Project"}, "ground_state": {"method": "r²SCAN+rVV10", "program": "our DFT code", "energy_above_hull_meV_per_atom": 0, "magnetic_order": "none"}, "notes_on_the_results": {"notes": ["VASP then ran HSE06 on three of the defect's structures and on the perfect cell, with the atoms held. Those are the states that were stable in r²SCAN or might become so, and the hybrid hasn't tested any other charge. The valence-band top is the perfect cell's highest level, moved by r²SCAN's step from its k-point to the true top, and the gap of 1.4 eV is HSE06's by our DFT code. These values leave out spin–orbit coupling, which narrows the ground state's gap by 0.17 eV.", "As the Fermi level rises through the gap, the defect's charge goes from 0 to −1. (0/−1) lies 1.17 eV above the valence-band top and 0.28 eV below the conduction-band bottom. No positive state was found to be stable in the gap (though the crossing (+1/0) lies only 0.09 eV inside the valence band).", "Counting from the valence-band top, the study from r²SCAN+rVV10's energies, in the same gap, has (+1/0) at 0.00 eV; (0/−1) at 1.05 eV.", "At a charge of −1, it has 2 Tc at 2.77 Å, where I had 2 Tc at 2.79 to 2.82 Å. At a charge of 0, with one unpaired electron and 63% of the atoms' spin on one Te, it has 2 Tc at 2.76 Å, where I had 2 Tc at 2.79 to 2.82 Å.", "The remaining notes are on the crystal's structure and ground state.", "The ground state's band edges weren't searched for again with spin–orbit coupling, so its gap with that may be too wide.", "At its size, the gap in r²SCAN+rVV10 is typically 20 to 40% too narrow, by our tests, and can be under half the real one."], "on_the_method": {"known_error": "Only two deep acceptors' levels were checked, which were 0.06 and 0.13 eV deeper than measured."}}, "run_times": {"this_property": ["Our DFT code, r²SCAN single point (32 atoms, 12 k-points): 40 s on 4 vCPUs (Intel Xeon).", "Our DFT code, r²SCAN single point (32 atoms, 63 k-points): 25 s on 16 vCPUs (AMD EPYC).", "Our DFT code, r²SCAN single point with band energies, 3 runs (32 atoms): from 15 s (12 k-points, bands at 11 k-points) to 35 s (12 k-points, bands at 48 k-points) on 16 vCPUs, summing to 71 s.", "Our DFT code, HSE06 single point with band energies (32 atoms, 12 k-points, bands at 1 k-point): 7.4 min on 32 vCPUs (Intel Xeon).", "Our DFT code, r²SCAN DFPT Γ-point phonons, permittivity and Born charges with their ground state (32 atoms, 36 k-points, further k-points of its own for the field's response): 15 min on 16 vCPUs (Intel Xeon).", "pydefect, finite-size charge corrections, 10 runs: 2 to 3 s each on 4 vCPUs, summing to 21 s.", "Its runs, timed or not, include those on the perfect crystal, and the semilocal search for the defect's structures."]}}